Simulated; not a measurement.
{"formula": "TiCoNiZn", "space_group": "F-43m", "property": "relaxed structure and formation energy", "method": {"name": "r²SCAN", "program": "dft", "known_error": "On magnetic metals in our tests, it missed measured formation enthalpies by 0.08 eV per atom and volumes by 2% on average. Its competing phases and elements may have used any of our builds. Put on one zero, their energies agreed within 0.13 meV per atom in nine of ten, but about one magnetic run in fifty ended in another state."}, "notes": ["A learned potential took the relaxation's first steps, and DFT finished it. No distortion of lower symmetry was looked for, except any that an order of spins or orbitals brings, so the crystal may be unstable against one.", "The hull is built from a list of measured and predicted phases of these elements, in the same method. Most of those were relaxed by a learned potential and then loosely by DFT, which in a few left the potential's cell as it was.", "In our tests the cohesive energies of 22 transition metals missed by 0.4 eV per atom on average, and a compound carries its elements' errors in proportion.", "The states at the Fermi level are averaged over about 0.1 eV.", "Our list of phases has no other structure of this formula, so none was compared.", "r²SCAN puts the magnetic metals Cr, Fe and Co too low in energy beside many of their compounds, so one that has been made can seem unstable, most of all where that element is among its competing phases. In our tests, the formation energies of CoSb, Co₂P, Zr₂Co, HfCo₂, FeGe, FeSi and Cr₃Si lay about 0.1 to 0.2 eV per atom above measured ones, but those of Pt's alloys with Cr or Fe (CrPt₃, FePt, FePt₃ and Fe₃Pt) lay about as far below.", "r²SCAN can give a metal moments that are too large, or that the real one lacks, and can choose the wrong order."], "values": {"formation_energy_eV_per_atom": -0.373, "energy_above_hull_meV_per_atom": 0, "cohesive_energy_eV_per_atom": 4.26, "band_gap_eV": 0.0, "states_at_fermi_level_per_eV_per_atom": 0.4, "unenhanced_sommerfeld_coefficient_mJ_per_K2_per_mol_of_atoms": 0.94, "density_g_per_cm3": 7.79, "volume_Å3_per_atom": 12.3, "magnetic_order": "antiferromagnetic", "kind_of_order_is_decided_in_this_method": true, "net_moment_μB_per_formula_unit": 0.0, "dimensions_of_bonding": 3, "is_polar": false, "nearest_neighbours_Å": {"Co–Zn": 2.52, "Ti–Co": 2.52, "Ti–Ni": 2.52}, "neighbours": {"Ti": "4 Co at 2.52 Å, 4 Ni at 2.52 Å and 6 Zn at 2.91 Å", "Co": "4 Zn at 2.52 Å, 4 Ti at 2.52 Å and 6 Ni at 2.91 Å", "Ni": "4 Ti at 2.52 Å, 4 Zn at 2.52 Å and 6 Co at 2.91 Å", "Zn": "4 Co at 2.52 Å, 4 Ni at 2.52 Å and 6 Ti at 2.91 Å"}, "lowest_mixture_of_other_formulas": [{"formula": "Ti3Co4Zn", "space_group": "R-3m", "share_of_atoms": 0.5, "formation_energy_eV_per_atom": -0.363, "structure_is_from": "Alexandria"}, {"formula": "TiNi3", "space_group": "P6_3/mmc", "share_of_atoms": 0.25, "formation_energy_eV_per_atom": -0.465, "structure_is_from": "the Materials Project"}, {"formula": "Ni16Zn53", "space_group": "Cmce", "share_of_atoms": 0.233, "formation_energy_eV_per_atom": -0.201, "structure_is_from": "the Materials Project"}, {"formula": "NiZn", "space_group": "P4/mmm", "share_of_atoms": 0.017, "formation_energy_eV_per_atom": -0.254, "structure_is_from": "the Materials Project"}], "energy_above_that_mixture_meV_per_atom": -24}, "structure": {"cell": {"a": 5.817}, "sites": [["Ti", "4a", 0, 0, 0], ["Co", "4c", 0.25, 0.25, 0.25], ["Ni", "4d", 0.75, 0.75, 0.75], ["Zn", "4b", 0.5, 0.5, 0.5]], "relaxed_in": "r²SCAN", "before_relaxation": {"source": "a calculated one from the Open Quantum Materials Database", "space_group": "F-43m", "cell": {"a": 5.812}, "sites": [["Ti", "4a", 0, 0, 0], ["Co", "4c", 0.25, 0.25, 0.25], ["Ni", "4d", 0.75, 0.75, 0.75], ["Zn", "4b", 0.5, 0.5, 0.5]]}}, "notes_on_the_results": {"notes": ["The formation energy is relative to ω-Ti (lower in r²SCAN than its usual form), ferromagnetic fcc Co (lower in r²SCAN than its usual form), ferromagnetic fcc Ni and hcp Zn."]}, "run_times": {"relaxation_and_ground_state": ["The learned potential PET-OMat, first guess at the structure, which DFT may not use (4 atoms): 12 s on 4 vCPUs (AMD EPYC).", "r²SCAN single point, 9 runs: from 9 s (4 atoms, 6×6×6 k-mesh, spin-polarised) to 93 s (16 atoms, 216 k-points, spin-polarised, light settings) on 4 vCPUs (Intel Xeon), summing to 5.3 min.", "r²SCAN relaxation (4 atoms, 9×9×9 k-mesh, spin-polarised, 4 steps): 22 s on 4 vCPUs (Intel Xeon).", "r²SCAN relaxation (4 atoms, 16×16×16 k-mesh, spin-polarised, 5 steps): 8 s on 16 vCPUs (AMD EPYC).", "r²SCAN single point with band energies (8 atoms, 864 k-points, bands at 205 k-points, spin-polarised): 83 s on 16 vCPUs (Intel Xeon).", "Together these used 48 vCPU-minutes."]}}